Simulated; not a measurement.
{"formula": "Fe2NiP", "space_group": "I-4", "property": "relaxed structure and formation energy", "method": {"name": "r²SCAN", "program": "dft", "known_error": "On magnetic metals in our tests, it missed measured formation enthalpies by 0.08 eV per atom and volumes by 2% on average. Its competing phases and elements may have used one too. Put on one zero, their energies agreed within 0.13 meV per atom in nine of ten, but about one magnetic run in fifty ended in another state."}, "notes": ["A learned potential took the relaxation's first steps, and DFT finished it. No distortion of lower symmetry was looked for, except any that an order of spins or orbitals brings, so the crystal may be unstable against one.", "The hull is built from a list of measured and predicted phases of these elements, in the same method. Most of those were relaxed by a learned potential and then loosely by DFT, which in a few left the potential's cell as it was.", "In our tests the cohesive energies of 22 transition metals missed by 0.4 eV per atom on average, and a compound carries its elements' errors in proportion.", "The states at the Fermi level are averaged over about 0.1 eV.", "A label such as Fe1 counts that element's sites, in the structure's order.", "The formation energy is relative to ferromagnetic bcc Fe, ferromagnetic fcc Ni and black P (measured enthalpies usually start from red P or else from white P, which lies higher).", "The relaxed crystal is itself among the listed phases, one from the Materials Project.", "r²SCAN puts the magnetic metals Cr, Fe and Co too low in energy beside many of their compounds, so one that has been made can seem unstable, most of all where that element is among its competing phases. In our tests, the formation energies of CoSb, Co₂P, Zr₂Co, HfCo₂, FeGe, FeSi and Cr₃Si lay about 0.1 to 0.2 eV per atom above measured ones, but those of Pt's alloys with Cr or Fe (CrPt₃, FePt, FePt₃ and Fe₃Pt) lay about as far below.", "r²SCAN can give a metal moments that are too large, or that the real one lacks, and can choose the wrong order."], "values": {"formation_energy_eV_per_atom": -0.315, "energy_above_hull_meV_per_atom": 19, "cohesive_energy_eV_per_atom": 4.66, "band_gap_eV": 0.0, "states_at_fermi_level_per_eV_per_atom": 0.57, "unenhanced_sommerfeld_coefficient_mJ_per_K2_per_mol_of_atoms": 1.34, "density_g_per_cm3": 7.52, "volume_Å3_per_atom": 11.12, "magnetic_order": "ferromagnetic", "kind_of_order_is_decided_in_this_method": true, "net_moment_μB_per_formula_unit": 4.81, "dimensions_of_bonding": 3, "is_polar": false, "nearest_neighbours_Å": {"Ni–P": 2.21, "Fe–P": 2.29}, "neighbours": {"Fe1": "4 P (2 at 2.29, 1 at 2.31 and 1 at 2.33 Å), 3 Ni (1 at 2.51, 1 at 2.52 and 1 at 2.62 Å) and 5 Fe (2 at 2.60, 2 at 2.76 and 1 at 2.84 Å)", "Fe2": "2 P at 2.32 and 2.36 Å, 7 Fe at 2.39 to 2.97 Å and 5 Ni at 2.50 to 2.85 Å", "Ni": "3 P (1 at 2.21, 1 at 2.29 and 1 at 2.37 Å), 8 Fe at 2.50 to 2.85 Å and 2 Ni at 2.67 Å", "P": "3 Ni (1 at 2.21, 1 at 2.29 and 1 at 2.37 Å) and 6 Fe at 2.29 to 2.36 Å"}, "lowest_mixture_of_other_formulas": [{"formula": "Fe4Ni5P3", "space_group": "P1", "share_of_atoms": 0.6, "formation_energy_eV_per_atom": -0.381, "structure_is_from": "the Materials Project"}, {"formula": "Fe3P", "space_group": "I-4", "share_of_atoms": 0.4, "formation_energy_eV_per_atom": -0.264, "structure_is_from": "the Materials Project"}], "energy_above_that_mixture_meV_per_atom": 19}, "structure": {"cell": {"a": 8.988, "c": 4.404}, "sites": [["Fe", "8g", 0.0304, 0.1411, 0.2336], ["Fe", "8g", 0.0759, 0.6093, 0.0271], ["Ni", "8g", 0.1718, 0.7206, 0.5092], ["P", "8g", 0.0471, 0.2087, 0.7335]], "relaxed_in": "r²SCAN", "before_relaxation": {"source": "a calculated one from the Materials Project", "space_group": "I-4", "cell": {"a": 8.984, "c": 4.399}, "sites": [["Fe", "8g", 0.0305, 0.141, 0.2337], ["Fe", "8g", 0.0758, 0.6092, 0.0269], ["Ni", "8g", 0.1721, 0.7205, 0.5088], ["P", "8g", 0.0469, 0.2088, 0.7338]]}}, "notes_on_the_results": {"notes": ["Another structure of this formula, one from the Materials Project in space group I-4 too but with its atoms arranged differently, lies 7 meV per atom above the crystal."]}, "run_times": {"relaxation_and_ground_state": ["r²SCAN single point, 2 runs (16 atoms): 25 s (320 k-points, light settings) and 57 s (48 k-points, spin-polarised) on 4 vCPUs.", "r²SCAN single point, 20 runs (spin-polarised): from 18 s (16 atoms, 360 k-points, light settings) to 3.2 min (32 atoms, 180 k-points, light settings) on 16 vCPUs (AMD EPYC), summing to 18 min.", "r²SCAN relaxation, 3 runs (spin-polarised): from 49 s (16 atoms, 320 k-points, 6 steps) to 7.4 min (32 atoms, 120 k-points, 10 steps) on 16 vCPUs (AMD EPYC), summing to 9.4 min.", "r²SCAN single point with band energies (16 atoms, 648 k-points, bands at 193 k-points, spin-polarised): 85 s on 16 vCPUs (AMD EPYC).", "Together these used 7.9 vCPU-hours."]}}